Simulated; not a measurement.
{"material": "amorphous Sb₄₈Te₃₅Se₁₇", "nominal_atomic_percent": {"Sb": 48.0, "Se": 17.0, "Te": 35.0}, "how_its_cells_were_made": "A learned potential (a NEP) cooled 6 melts of about 100 atoms (starting temperature 1200 K) at 0.7 to 2.1 K/ps, under 0.3 GPa, and another, PET-MAD, annealed them. VASP, in r²SCAN+rVV10 without spin, then relaxed each glass's atoms and volume at 0 K. The melts were cooled under a load, which was chosen to bring six trial glasses near their measured densities. So fast a quench leaves more disorder than a real glass has, and the composition may really crystallise or unmix.", "remarks": ["Some of these results are doubtful; see the notes after them."], "cell": "Number 4 of 5. One cell's values scatter about the glass's.", "atoms_in_the_cell": {"Sb": 48, "Se": 17, "Te": 35}, "structure": {"method": "A learned potential's quench, last relaxed in r²SCAN+rVV10 by our DFT code.", "cubic_cell_side_angstrom": 14.944, "positions_angstrom": {"Sb": [[1.08, 4.32, 4.05], [12.09, 2.24, 2.19], [0.64, 7.53, 10.03], [3.55, 9.08, 7.37], [9.8, 10.41, 11.43], [11.61, 8.31, 8.86], [4.63, 3.57, 0.94], [3.48, 11.01, 11.24], [13.83, 14.01, 1.18], [8.48, 13.79, 13.32], [9.38, 3.53, 2.0], [5.41, 11.68, 2.12], [4.64, 5.82, 3.09], [1.97, 3.32, 8.89], [5.43, 7.73, 5.59], [0.39, 11.51, 5.1], [7.28, 9.43, 2.28], [14.4, 0.62, 7.56], [5.35, 7.62, 10.12], [3.97, 9.65, 3.63], [11.47, 6.2, 14.24], [14.05, 11.75, 10.66], [3.32, 13.87, 8.01], [1.67, 7.44, 12.8], [11.97, 1.17, 13.4], [3.7, 1.12, 2.11], [10.03, 4.36, 10.11], [7.48, 3.97, 5.61], [7.44, 3.16, 9.59], [0.12, 3.01, 11.16], [3.57, 13.49, 14.08], [11.27, 3.62, 7.62], [5.65, 2.02, 13.54], [13.37, 6.95, 2.57], [8.44, 5.06, 13.08], [10.77, 13.77, 9.3], [9.51, 14.86, 5.01], [9.15, 6.64, 8.61], [7.52, 8.87, 14.39], [11.84, 10.24, 2.77], [7.09, 14.16, 8.33], [4.64, 1.16, 4.87], [13.11, 5.91, 8.0], [1.88, 3.71, 14.89], [9.02, 11.49, 5.8], [1.09, 9.38, 3.25], [14.11, 9.4, 6.74], [1.0, 10.71, 0.05]], "Se": [[2.29, 4.95, 12.55], [2.42, 5.9, 8.87], [8.9, 0.91, 7.37], [7.3, 5.54, 3.58], [0.14, 3.13, 7.05], [4.76, 7.95, 1.51], [9.85, 5.14, 5.92], [8.83, 2.79, 14.45], [3.33, 11.14, 5.89], [7.57, 6.3, 0.21], [9.05, 11.9, 8.7], [1.78, 5.86, 2.06], [13.85, 7.01, 14.88], [14.36, 0.21, 13.74], [13.29, 4.56, 3.56], [4.41, 10.99, 14.76], [1.37, 12.15, 12.85]], "Te": [[13.58, 5.43, 10.79], [10.87, 14.82, 0.78], [12.94, 3.64, 14.48], [11.75, 8.61, 5.31], [8.03, 7.75, 11.06], [11.34, 12.87, 11.96], [6.25, 5.58, 7.7], [1.0, 1.8, 2.6], [10.6, 6.72, 1.95], [1.62, 12.79, 1.82], [7.3, 11.46, 12.29], [11.88, 1.4, 4.99], [10.3, 9.27, 14.05], [6.27, 14.43, 0.11], [12.99, 12.28, 8.08], [12.86, 1.57, 9.83], [1.24, 14.88, 9.64], [8.1, 8.78, 5.93], [9.3, 11.57, 2.64], [13.04, 9.09, 11.28], [12.8, 12.5, 4.08], [3.93, 3.78, 5.38], [4.45, 13.67, 11.32], [13.15, 11.53, 14.93], [2.23, 14.75, 5.54], [5.94, 4.42, 11.65], [8.43, 0.68, 11.05], [6.64, 12.97, 5.63], [1.45, 10.75, 9.24], [4.98, 1.25, 8.28], [5.54, 10.32, 9.07], [1.06, 7.58, 5.45], [4.4, 8.11, 12.75], [2.89, 1.6, 12.99], [7.89, 1.35, 3.17]]}}, "density": {"method": "The volume that VASP's r²SCAN+rVV10 gave after the learned potential's quench.", "known_error": "It was about 4% under the measured density in 32 chalcogenide glasses and films.", "g_per_cm3": 5.8}, "thermal_conductivity": {"method": "Calculated by the harmonic theory of Allen and Feldman, in r²SCAN+rVV10 without spin, by our plane-wave PAW DFT code. That relaxed the cell's atoms again at its volume, to 0.003 eV/Å, and found its force constants by perturbation theory, at 300 eV and Γ. They were interpolated to 4×4×4 wavevectors. The long-ranged forces of the Born charges are left out in this cell, where the filled and empty levels at that k-point, which may be a defect's, lie within 0.5 eV, and the levels there are smeared by 0.05 eV. A mode's diffusivity sums its couplings to the others by the heat flux, and we gave that sum's delta function a Gaussian's standard deviation of 0.29 meV, which is four spacings of the lower half of the modes. The modes have Bose–Einstein statistics, and the structure is frozen at every temperature. Anharmonicity, the long free paths of sound waves, any electrons' heat and a film's interfaces are left out.", "known_error": "It usually reads low, and it failed its check on changes. For about 35 chalcogenide glasses and films at room temperature, it gave a median of about 0.75 of the measured value, and 0.6 to 1.15 for eight in ten. Most bulk selenides read about 0.7, as did Ge₂Sb₂Te₅, the best-measured film, while one laboratory's films and two Te-rich glasses mostly read high. It followed the changes among bulk Ge–Ga–Se glasses, but among like tellurides it did worse than assuming none. Other temperatures are unchecked, and many such glasses soften or crystallise below 600 K.", "at_300_k_w_per_m_k": 0.162, "along_x_y_and_z_at_300_k_w_per_m_k": [0.172, 0.158, 0.155], "by_temperature_w_per_m_k": {"100 K": 0.151, "150 K": 0.158, "200 K": 0.16, "250 K": 0.161, "300 K": 0.162, "400 K": 0.163, "500 K": 0.163, "600 K": 0.163}}, "notes_on_the_results": {"remarks": ["3 of the 6 melts showed Bragg peaks at first, and ended amorphous only when cooled again, faster.", "1 of the 6 melts ended with crystallites or stacked layers, and is left out."]}, "run_times": ["r²SCAN+rVV10 relaxation, perturbation theory and Allen–Feldman sums in our DFT code (100 atoms): 2,860 s on 16 vCPUs (AMD EPYC)."]}